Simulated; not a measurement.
{"material": "amorphous Nb₀.₈Si₀.₂O₂.₄ on Si", "family": "amorphous insulators on silicon, germanium and other cubic channels", "design": {"channel": "Si", "host": "Nb", "guest": "Si", "share": 0.2, "nitrogen": 0}, "what": "one periodic stack of amorphous Nb₀.₈Si₀.₂O₂.₄ and Si(001), with two interfaces", "formula": "Nb28O100Si95", "method": "A stack is periodic, with two abrupt interfaces on Si(001), and has no native oxide, interlayer, hydrogen or fixed charge. The insulator has just enough extra anions to take the electrons of the faces' cut bonds. The insulator was melted and quenched between the faces by the learned potential PET-MAD, with every mass set to 25 u, under restraints that keep the channel whole, its back bonds free of anions, the anions apart and the film unpolarised. Then r²SCAN relaxed it for up to about eight steps at one k-point, with the channel's inner planes held, and lined up the two sides by the potentials at their atoms. The insulator's edges are medians over 6 cells of the glass alone, which PET-MAD quenched and r²SCAN relaxed. They are from PBE0 with 1/ε∞ of exact exchange, in one snapshot of PET-MAD's zero-point and 300 K vibrations. The channel's edges are HSE06's at r²SCAN's lattice, with the valence edge raised as spin–orbit coupling raises r²SCAN's. The code is our DFT code, but for the channel's lattice and spin–orbit shift and the glass's ε∞, which are VASP's.", "check_against_measurements": {"summary": "This method failed its check, against internal photoemission from one group on 12 channels and photoemission from seven groups on silicon. Between channels, a change in the insulator's conduction edge over the channel's valence edge was 0.68 eV off (root mean square), where 0.5 was allowed and predicting no change gives 0.70. A change of insulator was 0.69 eV off for electrons, against 0.64, and 0.87 for holes, against 0.92. Without silica, both were about twice as far off as predicting no change. Against internal photoemission, the conduction edges of insulators other than silica lay 0.5 eV too low on silicon, on average, and 0.5 eV too high on germanium. Barriers for holes were 0.7 eV too high on average, and Al₂O₃'s and HfO₂'s on silicon 0.9 to 2.3 eV too high. Nine of the alloy channels weren't compared, SiGe among them. The channel's gap, which the barrier for electrons subtracts, is unchecked, as are the density, the permittivity and the bonds.", "properties": {}}, "caveats": ["The potential feels no long-range field, and it sets where the ions near the interface end up, and so the interface's dipole. Melting eight pairs again in r²SCAN moved their mean barriers by up to 0.7 eV, and the standard errors leave that out.", "A stack has a gap if r²SCAN gives it over 0.3 eV at its one k-point. The others are averaged in, and the mean is unsound if they are the majority.", "By our own rule, a cell is partly crystallised if its cations' strongest Bragg peak is over half a perfect crystal's. Glassy ones have 0.15 to 0.4 of it, and some lie between.", "The hybrid's gaps of these glasses can miss those of real films by about 2 eV either way. Silica's is 9.9 eV against a measured 8.9 (Afanas'ev and Stesmans, 2000)."], "this_stack": {"electron_barrier_ev": null, "hole_barrier_ev": null, "r2scan_gap_at_one_k_point_ev": 0.102}, "mean_of_all_stacks": {"electron_barrier_ev": null, "hole_barrier_ev": null, "percent_with_a_gap": 10.0}, "partly_crystallised": false, "strongest_bragg_peak_of_the_cations": 0.24, "mean_atom_of_the_channel_faces": {"bonds_to_insulator_anions": 2.0, "bonds_to_insulator_cations": 0.0, "bonds_along_the_face": 0.0, "share_with_under_four_bonds": 0.0}, "largest_force_left_ev_angstrom": 0.111, "quench_ps": 13.8, "structure_from_learned_potential": {"lattice_angstrom": [[10.88, 0.0, 0.0], [0.0, 10.88, 0.0], [0.0, 0.0, 36.783]], "sites_fractional": [["Si", 0.0281, 0.0413, 0.3696], ["Si", 0.2391, 0.2391, 0.3672], ["Si", 0.9683, 0.4909, 0.3725], ["Si", 0.2434, 0.7862, 0.3702], ["Si", 0.4706, 0.9691, 0.3733], ["Si", 0.7755, 0.2734, 0.3723], ["Si", 0.5286, 0.5355, 0.3739], ["Si", 0.749, 0.7244, 0.367], ["Si", 0.1228, 0.3855, 0.3357], ["Si", 0.3793, 0.121, 0.3336], ["Si", 0.1201, 0.8915, 0.3302], ["Si", 0.3708, 0.6345, 0.3381], ["Si", 0.6241, 0.3794, 0.3367], ["Si", 0.8766, 0.1349, 0.3333], ["Si", 0.625, 0.8722, 0.3361], ["Si", 0.8729, 0.615, 0.3281], ["Si", 0.0035, 0.2566, 0.2963], ["Si", 0.2537, 0.005, 0.2944], ["Si", 0.0001, 0.7517, 0.2957], ["Si", 0.2525, 0.5052, 0.2983], ["Si", 0.5029, 0.2515, 0.2978], ["Si", 0.7497, 0.0011, 0.2981], ["Si", 0.4991, 0.7505, 0.2974], ["Si", 0.744, 0.4925, 0.2945], ["Si", 0.125, 0.125, 0.2588], ["Si", 0.375, 0.375, 0.2588], ["Si", 0.125, 0.625, 0.2588], ["Si", 0.375, 0.875, 0.2588], ["Si", 0.625, 0.125, 0.2588], ["Si", 0.875, 0.375, 0.2588], ["Si", 0.625, 0.625, 0.2588], ["Si", 0.875, 0.875, 0.2588], ["Si", 0.0, 0.0, 0.2218], ["Si", 0.25, 0.25, 0.2218], ["Si", 0.0, 0.5, 0.2218], ["Si", 0.25, 0.75, 0.2218], ["Si", 0.5, 0.0, 0.2218], ["Si", 0.75, 0.25, 0.2218], ["Si", 0.5, 0.5, 0.2218], ["Si", 0.75, 0.75, 0.2218], ["Si", 0.125, 0.375, 0.1849], ["Si", 0.375, 0.125, 0.1849], ["Si", 0.125, 0.875, 0.1849], ["Si", 0.375, 0.625, 0.1849], ["Si", 0.625, 0.375, 0.1849], ["Si", 0.875, 0.125, 0.1849], ["Si", 0.625, 0.875, 0.1849], ["Si", 0.875, 0.625, 0.1849], ["Si", 0.0, 0.25, 0.1479], ["Si", 0.25, 0.0, 0.1479], ["Si", 0.0, 0.75, 0.1479], ["Si", 0.25, 0.5, 0.1479], ["Si", 0.5, 0.25, 0.1479], ["Si", 0.75, 0.0, 0.1479], ["Si", 0.5, 0.75, 0.1479], ["Si", 0.75, 0.5, 0.1479], ["Si", 0.125, 0.125, 0.1109], ["Si", 0.375, 0.375, 0.1109], ["Si", 0.125, 0.625, 0.1109], ["Si", 0.375, 0.875, 0.1109], ["Si", 0.625, 0.125, 0.1109], ["Si", 0.875, 0.375, 0.1109], ["Si", 0.625, 0.625, 0.1109], ["Si", 0.875, 0.875, 0.1109], ["Si", 0.0003, 0.9996, 0.0743], ["Si", 0.2498, 0.2483, 0.0723], ["Si", 0.9958, 0.5023, 0.0736], ["Si", 0.2553, 0.7457, 0.0757], ["Si", 0.5005, 0.9979, 0.0727], ["Si", 0.7446, 0.2552, 0.0759], ["Si", 0.4998, 0.5002, 0.0725], ["Si", 0.7493, 0.7503, 0.0714], ["Si", 0.1165, 0.3724, 0.037], ["Si", 0.3721, 0.1178, 0.0346], ["Si", 0.1305, 0.8685, 0.0407], ["Si", 0.3751, 0.6271, 0.0356], ["Si", 0.6248, 0.3732, 0.0357], ["Si", 0.8675, 0.1289, 0.0414], ["Si", 0.6247, 0.8753, 0.0331], ["Si", 0.875, 0.6257, 0.0335], ["Si", 0.9696, 0.2608, 0.0016], ["Si", 0.2632, 0.9655, 0.9995], ["Si", 0.0286, 0.7373, 0.0003], ["Si", 0.2201, 0.5214, 0.0029], ["Si", 0.5202, 0.224, 0.9998], ["Si", 0.7361, 0.0298, 0.0004], ["Si", 0.4786, 0.7688, 0.9956], ["Si", 0.7715, 0.4733, 0.9978], ["Si", 0.0375, 0.1424, 0.504], ["O", 0.9759, 0.1108, 0.6608], ["Nb", 0.4734, 0.7758, 0.7797], ["O", 0.2084, 0.9993, 0.6582], ["O", 0.7306, 0.1996, 0.4084], ["O", 0.944, 0.1583, 0.4694], ["O", 0.5917, 0.1907, 0.7346], ["O", 0.1248, 0.9991, 0.7263], ["O", 0.7566, 0.99, 0.4556], ["O", 0.0823, 0.1866, 0.8541], ["O", 0.9324, 0.3587, 0.8227], ["O", 0.4694, 0.4806, 0.4115], ["O", 0.2404, 0.9327, 0.8268], ["Nb", 0.9987, 1.0, 0.951], ["Nb", 0.7763, 0.8575, 0.7452], ["Nb", 0.4393, 0.2253, 0.7574], ["Si", 0.8431, 0.3908, 0.7887], ["O", 0.9741, 0.8005, 0.4527], ["O", 0.6416, 0.6318, 0.3847], ["O", 0.4603, 0.8941, 0.817], ["O", 0.3914, 0.8339, 0.8895], ["O", 0.7255, 0.5159, 0.8827], ["Si", 0.7397, 0.1727, 0.7423], ["O", 0.0585, 0.3517, 0.6905], ["Si", 0.0893, 0.5727, 0.8571], ["O", 0.5219, 0.2048, 0.8038], ["O", 0.3405, 0.1447, 0.5377], ["O", 0.0075, 0.1693, 0.9688], ["Nb", 0.3811, 0.0895, 0.5861], ["O", 0.0731, 0.0469, 0.8001], ["O", 0.024, 0.9908, 0.5032], ["O", 0.8231, 0.2013, 0.7073], ["O", 0.4574, 0.9739, 0.6891], ["O", 0.4333, 0.3969, 0.7588], ["Nb", 0.3375, 0.4859, 0.7951], ["Nb", 0.3568, 0.0841, 0.6748], ["O", 0.4707, 0.3172, 0.5194], ["O", 0.1366, 0.1387, 0.3807], ["O", 0.514, 0.26, 0.4379], ["O", 0.7404, 0.4797, 0.8087], ["O", 0.2759, 0.3179, 0.8006], ["Nb", 0.9255, 0.2915, 0.6712], ["O", 0.3595, 0.6482, 0.827], ["O", 0.0158, 0.6353, 0.8231], ["O", 0.9639, 0.3014, 0.6178], ["O", 0.5469, 0.0867, 0.5671], ["Nb", 0.0941, 0.004, 0.8543], ["O", 0.3443, 0.17, 0.8515], ["O", 0.8898, 0.2834, 0.9047], ["O", 0.1985, 0.4721, 0.8443], ["O", 0.2772, 0.4468, 0.9692], ["Nb", 0.6276, 0.121, 0.4443], ["O", 0.9785, 0.9982, 0.4091], ["O", 0.0189, 0.2099, 0.5438], ["O", 0.3406, 0.9318, 0.5975], ["O", 0.3729, 0.5446, 0.9114], ["O", 0.8746, 0.38, 0.3845], ["O", 0.1245, 0.6275, 0.9881], ["O", 0.3948, 0.6229, 0.7605], ["O", 0.9908, 0.5759, 0.4092], ["O", 0.0019, 0.5854, 0.662], ["O", 0.2298, 0.0041, 0.8871], ["Si", 0.9969, 0.7726, 0.807], ["O", 0.8632, 0.7705, 0.3932], ["O", 0.3084, 0.302, 0.4014], ["O", 0.1098, 0.7997, 0.779], ["O", 0.9981, 0.8267, 0.9662], ["O", 0.3712, 0.87, 0.9855], ["O", 0.0444, 0.8405, 0.6534], ["Si", 0.9913, 0.727, 0.4148], ["Si", 0.4073, 0.3586, 0.4298], ["O", 0.5364, 0.7092, 0.9588], ["O", 0.8806, 0.911, 0.7075], ["O", 0.7037, 0.2814, 0.8554], ["Nb", 0.0256, 0.9742, 0.6839], ["O", 0.1732, 0.4261, 0.6183], ["O", 0.6834, 0.1929, 0.492], ["O", 0.9974, 0.8634, 0.8419], ["O", 0.3269, 0.3913, 0.4661], ["O", 0.8745, 0.3685, 0.9881], ["O", 0.7882, 0.6871, 0.719], ["Nb", 0.2085, 0.6737, 0.7421], ["O", 0.7647, 0.7518, 0.9213], ["O", 0.8274, 0.4384, 0.6814], ["O", 0.2079, 0.6886, 0.6188], ["O", 0.8976, 0.4697, 0.7546], ["O", 0.4862, 0.3248, 0.8939], ["O", 0.4854, 0.4409, 0.831], ["O", 0.0906, 0.9055, 0.5812], ["Nb", 0.216, 0.2845, 0.8505], ["O", 0.9915, 0.5036, 0.882], ["O", 0.5986, 0.8313, 0.7489], ["Nb", 0.2916, 0.3017, 0.5102], ["O", 0.5399, 0.0215, 0.409], ["O", 0.173, 0.9998, 0.966], ["Nb", 0.5429, 0.1607, 0.5193], ["Nb", 0.3507, 0.6719, 0.8773], ["O", 0.4989, 0.0595, 0.4816], ["Nb", 0.366, 0.3778, 0.9288], ["O", 0.8671, 0.7958, 0.7847], ["Nb", 0.616, 0.5484, 0.8384], ["Nb", 0.9004, 0.5651, 0.7108], ["O", 0.7124, 0.5219, 0.9599], ["Nb", 0.5463, 0.2264, 0.854], ["O", 0.535, 0.0615, 0.8712], ["Nb", 0.3813, 0.9774, 0.8594], ["O", 0.174, 0.6751, 0.8785], ["O", 0.2034, 0.3788, 0.5456], ["O", 0.171, 0.1969, 0.4901], ["O", 0.2063, 0.1718, 0.5978], ["O", 0.3559, 0.8766, 0.3852], ["Nb", 0.6565, 0.6403, 0.924], ["O", 0.2475, 0.6071, 0.6944], ["O", 0.5483, 0.6537, 0.8786], ["O", 0.8273, 0.9984, 0.9668], ["O", 0.1869, 0.539, 0.7728], ["O", 0.7548, 0.0281, 0.756], ["O", 0.0427, 0.6628, 0.7268], ["O", 0.3291, 0.0851, 0.7711], ["Nb", 0.1777, 0.8652, 0.6174], ["Nb", 0.857, 0.3865, 0.8715], ["O", 0.9956, 0.0043, 0.9017], ["O", 0.3496, 0.2068, 0.7108], ["O", 0.4238, 0.1588, 0.6312], ["Nb", 0.9263, 0.9793, 0.458], ["O", 0.1322, 0.7576, 0.3997], ["O", 0.3124, 0.8288, 0.7536], ["Nb", 0.099, 0.2899, 0.5857], ["O", 0.6269, 0.1252, 0.9875], ["O", 0.5947, 0.6782, 0.8061], ["O", 0.779, 0.2661, 0.7745], ["Nb", 0.1596, 0.5603, 0.6497], ["O", 0.4563, 0.2815, 0.9639], ["O", 0.236, 0.3131, 0.9031], ["Nb", 0.1979, 0.9763, 0.7728]]}, "structure_after_r2scan": {"lattice_angstrom": [[10.88, 0.0, 0.0], [0.0, 10.88, 0.0], [0.0, 0.0, 36.783]], "sites_fractional": [["Si", 0.029, 0.042, 0.3686], ["Si", 0.2394, 0.2386, 0.3668], ["Si", 0.9684, 0.49, 0.3714], ["Si", 0.2444, 0.7865, 0.3694], ["Si", 0.4702, 0.9687, 0.3722], ["Si", 0.7757, 0.2752, 0.3707], ["Si", 0.528, 0.5355, 0.3735], ["Si", 0.748, 0.723, 0.3661], ["Si", 0.1236, 0.3855, 0.3356], ["Si", 0.3792, 0.1214, 0.3333], ["Si", 0.12, 0.891, 0.3299], ["Si", 0.3706, 0.6341, 0.338], ["Si", 0.6226, 0.38, 0.3364], ["Si", 0.8766, 0.1345, 0.3329], ["Si", 0.6253, 0.8724, 0.336], ["Si", 0.8729, 0.615, 0.3275], ["Si", 0.0039, 0.2568, 0.2961], ["Si", 0.2536, 0.0049, 0.2941], ["Si", 0.0003, 0.7517, 0.2954], ["Si", 0.2528, 0.505, 0.298], ["Si", 0.5027, 0.2513, 0.2973], ["Si", 0.7495, 0.0009, 0.2977], ["Si", 0.4991, 0.7503, 0.2974], ["Si", 0.7438, 0.4921, 0.2941], ["Si", 0.125, 0.125, 0.2588], ["Si", 0.375, 0.375, 0.2588], ["Si", 0.125, 0.625, 0.2588], ["Si", 0.375, 0.875, 0.2588], ["Si", 0.625, 0.125, 0.2588], ["Si", 0.875, 0.375, 0.2588], ["Si", 0.625, 0.625, 0.2588], ["Si", 0.875, 0.875, 0.2588], ["Si", 0.0, 0.0, 0.2218], ["Si", 0.25, 0.25, 0.2218], ["Si", 0.0, 0.5, 0.2218], ["Si", 0.25, 0.75, 0.2218], ["Si", 0.5, 0.0, 0.2218], ["Si", 0.75, 0.25, 0.2218], ["Si", 0.5, 0.5, 0.2218], ["Si", 0.75, 0.75, 0.2218], ["Si", 0.125, 0.375, 0.1849], ["Si", 0.375, 0.125, 0.1849], ["Si", 0.125, 0.875, 0.1849], ["Si", 0.375, 0.625, 0.1849], ["Si", 0.625, 0.375, 0.1849], ["Si", 0.875, 0.125, 0.1849], ["Si", 0.625, 0.875, 0.1849], ["Si", 0.875, 0.625, 0.1849], ["Si", 0.0, 0.25, 0.1479], ["Si", 0.25, 0.0, 0.1479], ["Si", 0.0, 0.75, 0.1479], ["Si", 0.25, 0.5, 0.1479], ["Si", 0.5, 0.25, 0.1479], ["Si", 0.75, 0.0, 0.1479], ["Si", 0.5, 0.75, 0.1479], ["Si", 0.75, 0.5, 0.1479], ["Si", 0.125, 0.125, 0.1109], ["Si", 0.375, 0.375, 0.1109], ["Si", 0.125, 0.625, 0.1109], ["Si", 0.375, 0.875, 0.1109], ["Si", 0.625, 0.125, 0.1109], ["Si", 0.875, 0.375, 0.1109], ["Si", 0.625, 0.625, 0.1109], ["Si", 0.875, 0.875, 0.1109], ["Si", 0.0024, 0.9976, 0.0744], ["Si", 0.2519, 0.2469, 0.0724], ["Si", 0.9981, 0.5001, 0.0733], ["Si", 0.2576, 0.743, 0.0754], ["Si", 0.5021, 0.9963, 0.0726], ["Si", 0.7468, 0.2527, 0.076], ["Si", 0.5012, 0.4987, 0.0724], ["Si", 0.751, 0.7485, 0.0715], ["Si", 0.1198, 0.3698, 0.0366], ["Si", 0.373, 0.1158, 0.0344], ["Si", 0.1325, 0.8668, 0.0407], ["Si", 0.3775, 0.6235, 0.0345], ["Si", 0.6272, 0.3714, 0.0359], ["Si", 0.8704, 0.1263, 0.0415], ["Si", 0.6283, 0.8743, 0.0329], ["Si", 0.8767, 0.6236, 0.0332], ["Si", 0.9731, 0.2571, 0.0021], ["Si", 0.2665, 0.9616, 0.9996], ["Si", 0.0314, 0.7346, 0.0008], ["Si", 0.2208, 0.519, 0.002], ["Si", 0.5249, 0.2203, 0.0011], ["Si", 0.7397, 0.029, 0.0003], ["Si", 0.4821, 0.7677, 0.9961], ["Si", 0.7764, 0.4675, 0.9985], ["Si", 0.0463, 0.1319, 0.504], ["O", 0.9851, 0.0925, 0.664], ["Nb", 0.49, 0.7571, 0.7804], ["O", 0.2154, 0.9827, 0.6558], ["O", 0.7314, 0.1995, 0.407], ["O", 0.9507, 0.1538, 0.4704], ["O", 0.5935, 0.1624, 0.7361], ["O", 0.1492, 0.9693, 0.7246], ["O", 0.7594, 0.9905, 0.4545], ["O", 0.0984, 0.1662, 0.8505], ["O", 0.941, 0.3334, 0.8218], ["O", 0.4693, 0.4798, 0.4112], ["O", 0.2518, 0.9132, 0.8272], ["Nb", 0.0033, 0.9971, 0.9513], ["Nb", 0.793, 0.8354, 0.7453], ["Nb", 0.4443, 0.206, 0.7599], ["Si", 0.8529, 0.3662, 0.7877], ["O", 0.9741, 0.7974, 0.4518], ["O", 0.6418, 0.6307, 0.3845], ["O", 0.4743, 0.8767, 0.817], ["O", 0.4035, 0.8159, 0.8893], ["O", 0.7449, 0.5034, 0.8813], ["Si", 0.7427, 0.1503, 0.7408], ["O", 0.0542, 0.3306, 0.6945], ["Si", 0.1068, 0.5498, 0.8554], ["O", 0.5342, 0.1898, 0.8048], ["O", 0.3489, 0.1402, 0.5388], ["O", 0.0138, 0.1657, 0.969], ["Nb", 0.3935, 0.08, 0.5858], ["O", 0.077, 0.0182, 0.799], ["O", 0.0331, 0.9817, 0.5018], ["O", 0.8121, 0.185, 0.7036], ["O", 0.458, 0.9557, 0.69], ["O", 0.4529, 0.3806, 0.7577], ["Nb", 0.3604, 0.4679, 0.7938], ["Nb", 0.3599, 0.0685, 0.6758], ["O", 0.4767, 0.3133, 0.5196], ["O", 0.1374, 0.1383, 0.3805], ["O", 0.516, 0.2584, 0.4375], ["O", 0.7504, 0.4557, 0.8071], ["O", 0.3003, 0.2977, 0.799], ["Nb", 0.9274, 0.2745, 0.6711], ["O", 0.3767, 0.6335, 0.8255], ["O", 0.0284, 0.6108, 0.822], ["O", 0.9744, 0.2849, 0.6189], ["O", 0.5566, 0.0818, 0.5672], ["Nb", 0.1033, 0.9833, 0.8557], ["O", 0.3563, 0.1499, 0.8505], ["O", 0.9027, 0.2631, 0.9038], ["O", 0.2153, 0.4523, 0.841], ["O", 0.2723, 0.4431, 0.9666], ["Nb", 0.6306, 0.1199, 0.4422], ["O", 0.9779, 0.9986, 0.4084], ["O", 0.0283, 0.196, 0.5446], ["O", 0.3487, 0.9205, 0.5946], ["O", 0.388, 0.5281, 0.9102], ["O", 0.8743, 0.3802, 0.384], ["O", 0.1267, 0.626, 0.987], ["O", 0.4162, 0.6043, 0.7594], ["O", 0.9926, 0.5748, 0.4081], ["O", 0.0198, 0.5674, 0.6622], ["O", 0.2419, 0.9868, 0.8875], ["Si", 0.0114, 0.7501, 0.8072], ["O", 0.8626, 0.7695, 0.3925], ["O", 0.3091, 0.2998, 0.4013], ["O", 0.1237, 0.7764, 0.779], ["O", 0.9999, 0.8261, 0.9668], ["O", 0.375, 0.8679, 0.9846], ["O", 0.0513, 0.8268, 0.6494], ["Si", 0.9919, 0.7257, 0.4135], ["Si", 0.409, 0.3566, 0.4292], ["O", 0.5412, 0.7081, 0.9587], ["O", 0.903, 0.8844, 0.7087], ["O", 0.7127, 0.2673, 0.857], ["Nb", 0.0419, 0.9523, 0.6832], ["O", 0.1856, 0.4119, 0.6197], ["O", 0.689, 0.1922, 0.4913], ["O", 0.0152, 0.8372, 0.8429], ["O", 0.3303, 0.3861, 0.4664], ["O", 0.879, 0.364, 0.9872], ["O", 0.8071, 0.6661, 0.7194], ["Nb", 0.2268, 0.6549, 0.7412], ["O", 0.7704, 0.7421, 0.9215], ["O", 0.835, 0.4258, 0.6798], ["O", 0.2147, 0.6777, 0.6149], ["O", 0.9104, 0.4459, 0.7542], ["O", 0.487, 0.3066, 0.8932], ["O", 0.5006, 0.4268, 0.831], ["O", 0.0962, 0.899, 0.5783], ["Nb", 0.2302, 0.2659, 0.8495], ["O", 0.0132, 0.4763, 0.8806], ["O", 0.6156, 0.8103, 0.749], ["Nb", 0.2986, 0.2959, 0.5102], ["O", 0.5405, 0.0208, 0.4083], ["O", 0.177, 0.9956, 0.9654], ["Nb", 0.5523, 0.1577, 0.5187], ["Nb", 0.3665, 0.6556, 0.8762], ["O", 0.5009, 0.0608, 0.4816], ["Nb", 0.3666, 0.3656, 0.9296], ["O", 0.8806, 0.777, 0.7858], ["Nb", 0.6353, 0.531, 0.8387], ["Nb", 0.9168, 0.5418, 0.7108], ["O", 0.7156, 0.5128, 0.9599], ["Nb", 0.5566, 0.2104, 0.8556], ["O", 0.5455, 0.0436, 0.8717], ["Nb", 0.3931, 0.9608, 0.8595], ["O", 0.19, 0.6531, 0.8765], ["O", 0.2085, 0.3687, 0.5465], ["O", 0.1804, 0.188, 0.4908], ["O", 0.2161, 0.1611, 0.5984], ["O", 0.3559, 0.8771, 0.385], ["Nb", 0.66, 0.6333, 0.9256], ["O", 0.264, 0.5962, 0.6927], ["O", 0.5612, 0.636, 0.8781], ["O", 0.831, 0.9987, 0.9661], ["O", 0.2077, 0.5188, 0.7711], ["O", 0.7686, 0.007, 0.7539], ["O", 0.0605, 0.6382, 0.7267], ["O", 0.3361, 0.066, 0.7731], ["Nb", 0.1861, 0.8553, 0.6135], ["Nb", 0.8713, 0.3682, 0.8711], ["O", 0.0064, 0.9944, 0.9004], ["O", 0.3549, 0.1878, 0.7127], ["O", 0.4314, 0.1413, 0.6328], ["Nb", 0.9297, 0.9756, 0.457], ["O", 0.1334, 0.7582, 0.3993], ["O", 0.3283, 0.8078, 0.7552], ["Nb", 0.1082, 0.2768, 0.5857], ["O", 0.631, 0.1243, 0.9866], ["O", 0.6139, 0.6626, 0.8068], ["O", 0.7895, 0.2427, 0.7724], ["Nb", 0.1765, 0.5524, 0.6477], ["O", 0.4593, 0.2781, 0.9646], ["O", 0.2415, 0.2964, 0.9013], ["Nb", 0.2072, 0.9539, 0.7737]]}, "definitions": "The barrier for holes is the channel's valence edge less the insulator's, and that for electrons is the insulator's conduction edge less the channel's. By our own rule, the glass's valence edge passes over one filled level for every 20 anions, which in oxides usually puts it 0.2 to 0.7 eV under the highest, and with nitrogen can put it further. Its conduction edge passes over up to as many empty levels that are spread over fewer than ten atoms.", "notes_on_the_results": {"why_null": "Most of this design's stacks have no gap, so charge can cross their interfaces and pin the line-up. The mean barriers are left null, as are those of each stack with no gap."}, "run_times": ["r²SCAN and HSE06 on the channel's crystal in our DFT code (8 atoms): 26 s on 16 vCPUs (Intel Xeon).", "melt, quench and vibrations of the glass with PET-MAD, 6 runs (102 atoms): 1,927 to 2,257 s each on 4 vCPUs (AMD EPYC).", "r²SCAN relaxation of the glass in our DFT code, 6 runs (102 atoms): 293 to 1,144 s each on 16 vCPUs (AMD EPYC, Intel Xeon).", "levels of the glass in our DFT code, once with HSE06 and twice with dielectric-dependent PBE0, 6 runs (102 atoms): 356 to 1,213 s each on 16 vCPUs (AMD EPYC, Intel Xeon).", "melt and quench of the insulator on the channel with PET-MAD, 10 runs (223 atoms): 582 to 1,445 s each on 16 vCPUs (AMD EPYC, Intel Xeon).", "r²SCAN relaxation of the stack in our DFT code, 10 runs (223 atoms): 152 to 342 s each on 16 vCPUs (AMD EPYC, Intel Xeon)."]}